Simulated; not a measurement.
{"formula": "Ag2InAsSe4", "space_group": "P1", "property": "band gap", "method": {"name": "HSE06, without phonons or spin–orbit coupling, but for the values that name the coupling", "program": "dft", "known_error": "In our tests on 80 compounds of Cu or Ag, HSE06 missed the measured gap by 0.35 eV on average, and was usually too narrow."}, "notes": ["HSE06's band edges were sought on its k-mesh, at points where the ground state's bands lie at or near their edges, and where its own levels pointed to a narrower gap. So a place that symmetry doesn't fix is usually taken from those bands, and is only rough.", "Coordinates of k are in the reciprocal axes of the conventional cell."], "caution": "The crystal's structure or ground state is in some doubt; see the notes after the results.", "values": {"band_gap_eV": 0.74, "gap_type": "indirect", "valence_top_at": "zone-boundary point k = (0, 0.5, 0.5)", "conduction_bottom_at": "near k = (0.18, 0.26, 0.51)", "least_direct_gap_eV": 0.99, "least_direct_gap_at": "zone-boundary point k = (0, 0.5, 0.5)", "band_gap_with_spin_orbit_eV": 0.72}, "structure": {"cell": {"a": 4.176, "b": 6.867, "c": 6.779, "alpha": 81.27, "beta": 71.57, "gamma": 91.04}, "sites": [["Ag", "1a", 0, 0, 0], ["Ag", "1a", 0.2463, 0.7743, 0.5511], ["In", "1a", 0.5165, 0.4987, 0.0401], ["As", "1a", 0.7974, 0.2607, 0.5124], ["Se", "1a", 0.2799, 0.127, 0.2704], ["Se", "1a", 0.6077, 0.8485, 0.8089], ["Se", "1a", 0.8698, 0.5923, 0.2908], ["Se", "1a", 1.0568, 0.3693, 0.7579]], "relaxed_in": "r²SCAN+rVV10", "starting_structure": "a calculated one from the Alexandria database"}, "ground_state": {"method": "r²SCAN+rVV10", "program": "dft", "energy_above_hull_meV_per_atom": 39, "band_gap_eV": 0.3, "magnetic_order": "none"}, "notes_on_the_results": {"notes": ["The gap with spin–orbit coupling is HSE06's, less the 0.02 eV that the coupling takes from the gap in r²SCAN on this structure.", "The remaining notes are on the crystal's structure and ground state.", "The crystal's relaxation moved far from the starting structure."]}, "run_times": {"this_property": ["HSE06 single point with band energies (8 atoms, 84 k-points, bands at 9 k-points): 29 s on 16 vCPUs (AMD EPYC).", "HSE06 single point (8 atoms, 84 k-points): 31 s on 16 vCPUs (AMD EPYC).", "r²SCAN single point (8 atoms, 60 k-points): 14 s on 4 vCPUs (AMD EPYC).", "r²SCAN single point (8 atoms, 240 k-points): 13 s on 16 vCPUs (AMD EPYC).", "r²SCAN single point with band energies (8 atoms, 128 k-points, bands at 342 k-points): 23 s on 16 vCPUs (AMD EPYC).", "r²SCAN single point with band energies, 2 runs (8 atoms, 128 k-points): 23 s (bands at 15 k-points) and 29 s (bands at 30 k-points) on 4 vCPUs (AMD EPYC).", "r²SCAN+SOC single point with band energies (8 atoms, 84 k-points, with a search for the band edges over many further k-points): 52 s on 16 vCPUs (AMD EPYC).", "Together these used 44 vCPU-minutes.", "Of these, the runs added for a study of the band edges with spin–orbit coupling (methods run: r²SCAN, r²SCAN+SOC) used 28 vCPU-minutes.", "A calculation may also rest on runs that weren't added for it."]}}